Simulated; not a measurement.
{"formula": "NiCu3", "space_group": "R-3m", "property": "surface energy and work function", "of": {"face": "(1 0 -1 1)", "termination": "half a plane of Cu, with Cu at 0.54 Å and Ni at 1.08 Å beneath it as cut"}, "method": {"name": "r²SCAN on a slab", "program": "dft", "known_error": "In our r²SCAN tests on four faces of Fe and Ni, work functions were 0.25 to 1.0 eV too low, and Fe's mean surface energy matched measurement; other magnets' are untested."}, "notes": ["The slab was started in the crystal's magnetic order, and no other was tried at the face.", "The surface stress is rough: in our test on one face of a metal, it went from 0.8 to 1.9 N/m with the mesh and the thickness.", "The moments are sizes, for each element's outermost atoms, however deep those lie. Each is within a sphere whose radius is about 0.4 of its atom's shortest bond, so a change in that bond at the face changes the value by that alone.", "The cut leaves half of one plane on each side, and a face that ends in a whole plane can have very different values.", "The cut breaks 43.6 Cu–Cu (2.50 to 2.53 Å), 9.7 Ni–Cu (2.49 Å) and 9.7 Ni–Ni (2.50 Å) bonds per nm², for the two new faces together.", "The slab is bare and stoichiometric. A learned potential (PET-OMat) chose its cut and starting positions, from which r²SCAN relaxed it. A reconstruction may have been missed, and no other thickness was tried."], "caution": "The crystal's structure or ground state is in some doubt; see the notes after the results.", "values": {"surface_energy_J_per_m2": 1.92, "work_function_eV": 4.66, "tensile_surface_stress_averaged_over_directions_N_per_m": 1.5, "outer_atoms_move_out_from_slab_middle_A": {"Cu": -0.1}, "moment_within_spheres_of_topmost_atoms_μB": {"Ni": 0.56}, "their_moment_within_spheres_in_the_crystal_μB": {"Ni": 0.42}}, "structure": {"cell": {"a": 2.503, "c": 24.64}, "sites": [["Ni", "3a", 0, 0, 0], ["Cu", "3b", 0, 0, 0.5], ["Cu", "6c", 0, 0, 0.251]], "relaxed_in": "r²SCAN", "starting_structure": "a calculated one from the Alexandria database", "slab": {"atoms": 40, "thickness_A": 10.8, "surface_cell": {"a": 2.5, "b": 16.49, "gamma": 90.0}}}, "ground_state": {"method": "r²SCAN", "program": "dft", "energy_above_hull_meV_per_atom": 16, "magnetic_order": "ferromagnetic", "kind_of_order_is_decided_in_this_method": false}, "notes_on_the_results": {"notes": ["Another cut of this face gives 1.93 J/m², as the mean of its two sides.", "The remaining notes are on the crystal's structure and ground state.", "The magnetic order is undecided, since the lowest states are too close to rank with confidence. DFT often gives a metal weak moments that the real one lacks, so this one's may not be real."]}, "run_times": {"this_property": ["The learned potential PET-OMat, first guess at the structure, which DFT may not use (4 atoms): 9 s on 4 vCPUs (AMD EPYC).", "The learned potential PET-OMat, screening and relaxations of candidate slabs, 3 runs (at most 96 atoms): from 16 s (1 face) to 89 s (13 faces) on 16 vCPUs, summing to 2.2 min.", "r²SCAN relaxation in a fixed cell, 4 runs (spin-polarised, cell with vacuum, 4 steps): from 16 s (8 atoms, 225 k-points) to 2.6 min (40 atoms, 45 k-points) on 16 vCPUs (AMD EPYC), summing to 5.6 min.", "r²SCAN single point, 3 runs (spin-polarised): from 42 s (8 atoms, 484 k-points, cell with vacuum) to 2.7 min (4 atoms, 4,774 k-points) on 4 vCPUs (AMD EPYC), summing to 4.6 min.", "r²SCAN single point, 5 runs (spin-polarised): from 50 s (4 atoms, 4,928 k-points) to 4.0 min (40 atoms, 88 k-points, cell with vacuum) on 16 vCPUs (AMD EPYC), summing to 10 min.", "Together these used 5.1 vCPU-hours.", "These runs were for 4 cuts of its faces together."]}}